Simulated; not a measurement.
{"formula": "VNi14Si", "space_group": "P4/mmm", "property": "electric field gradients and quadrupole couplings", "method": {"name": "r²SCAN", "program": "our DFT code", "known_error": "In our tests on 74 crystals, none a known magnet or with a U, 83 quadrupole couplings lay typically 10% from the measured ones, but small ones can be far off, and in four salts with nearly degenerate d orbitals Fe's Mössbauer splittings were mostly 1.6 to 3 times too large."}, "notes": ["The gradients are for atoms at rest. Vzz is the tensor's principal value of largest size. A coupling is the size of eQVzz/h, for the isotope's tabulated quadrupole moment Q (Stone, IAEA, INDC(NDS)-0833, 2021). A site's number counts its element's sites in the structure's order.", "The gradients are those of the magnetic state, whose order, uneven filling of the orbitals or slight distortion can give a site a gradient or an asymmetry that the structure's symmetry forbids. Where it makes a site's atoms differ, the largest is given. An NQR line leaves out the hyperfine field of that order, which would split it.", "The remaining notes are on the crystal's structure and ground state.", "r²SCAN can give a metal moments that are too large, or that the real one lacks, and can choose the wrong order."], "caution": "Some of these results are doubtful; see the notes after them.", "structure": {"cell": {"a": 4.941, "c": 6.941}, "sites": [["V", "1a", 0, 0, 0], ["Ni", "1b", 0, 0, 0.5], ["Ni", "1d", 0.5, 0.5, 0.5], ["Ni", "2e", 0, 0.5, 0.5], ["Ni", "2f", 0, 0.5, 0], ["Ni", "8r", 0.2514, 0.2514, 0.2488], ["Si", "1c", 0.5, 0.5, 0]], "relaxed_in": "r²SCAN", "starting_structure": "a calculated one from the Alexandria database"}, "values": {"sites": {"V": {"Vzz_1e21_V_per_m2": -0.99, "asymmetry": 0.0, "Vzz_axis": "along c", "isotope": "51V", "quadrupole_coupling_size_MHz": 1.25, "highest_NQR_line_MHz": 0.267}, "Ni1": {"Vzz_1e21_V_per_m2": 1.6, "asymmetry": 0.0, "isotope": "61Ni", "quadrupole_coupling_size_MHz": 6.28, "highest_NQR_line_MHz": 3.14}, "Ni2": {"Vzz_1e21_V_per_m2": -1.8, "asymmetry": 0.0, "isotope": "61Ni", "quadrupole_coupling_size_MHz": 7.07, "highest_NQR_line_MHz": 3.53}, "Ni3": {"Vzz_1e21_V_per_m2": -1.89, "asymmetry": 0.09, "isotope": "61Ni", "quadrupole_coupling_size_MHz": 7.41, "highest_NQR_line_MHz": 3.71}, "Ni4": {"Vzz_1e21_V_per_m2": -3.47, "asymmetry": 0.27, "isotope": "61Ni", "quadrupole_coupling_size_MHz": 13.6, "highest_NQR_line_MHz": 6.88}, "Ni5": {"Vzz_1e21_V_per_m2": 1.22, "asymmetry": 0.21, "isotope": "61Ni", "quadrupole_coupling_size_MHz": 4.76, "highest_NQR_line_MHz": 2.4}, "Si": {"Vzz_1e21_V_per_m2": -0.37, "asymmetry": 0.0}}}, "ground_state": {"method": "r²SCAN", "program": "our DFT code", "energy_above_hull_meV_per_atom": 33, "magnetic_order": "ferrimagnetic"}, "notes_on_the_results": {"notes": ["By Löwdin's projections, V's d orbitals hold 3.95 electrons, and dxy + dx²−y² − (dxz + dyz)/2 − dz² is −0.05, with z along the axis of Vzz. These counts move charge from anions to cations, so they compare only between sites with like neighbours, and to about 0.03 electron. A positive imbalance makes Vzz more positive, but uneven p orbitals, which aren't counted, often outweigh it.", "The gradient at Ni1, Ni2, Ni3, Ni4 and Ni5 is less sure than the known error says. In our repeats of gradients over 0.3 × 10²¹ V/m² that passed our other checks, our DFT code's and VASP's sizes differed by over a quarter at 17 of 48 sites of Ni and 12 of 44 of Ir, against 4% of all others.", "At Ni1, Ni2, Ni3, Ni4, Ni5 and Si, a coarser mesh of k-points may change the gradient by up to a quarter, or by 0.04 × 10²¹ V/m² where it is small."]}, "run_times": {"this_property": ["Our DFT code, r²SCAN single point with electric field gradients, 2 runs (16 atoms, spin-polarised): 56 s (490 k-points) and 97 s (1,134 k-points) on 16 vCPUs.", "Our DFT code, r²SCAN single point (16 atoms, 1,280 k-points, spin-polarised): 1.9 min on 16 vCPUs (AMD EPYC).", "Together these used 72 vCPU-minutes."]}}